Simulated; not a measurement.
{"formula": "Ca3AgZn2", "space_group": "P4/mmm", "property": "plasma frequency and Fermi velocity", "method": {"name": "r²SCAN", "program": "The DFT code and BoltzTraP2 26.3.1", "known_error": "In our tests on 28 metals, its plasma frequencies missed the measured ones by 13% in the median and were mostly too high, most of all in the magnets Fe and FeSn, at 1.7 and 2.6 times the measured."}, "notes": ["BoltzTraP2 interpolated the bands from 2223 irreducible k-points. The sums over the Fermi surface are at 300 K, without spin–orbit coupling. The plasma frequency is Drude's, unscreened. All electrons are taken to have one mean free path λ, which isn't calculated. Correlations that make electrons heavier are left out."], "structure": {"cell": {"a": 3.662, "c": 11.009}, "sites": [["Ca", "1a", 0, 0, 0], ["Ca", "2g", 0, 0, 0.3296], ["Ag", "1d", 0.5, 0.5, 0.5], ["Zn", "2h", 0.5, 0.5, 0.1637]], "relaxed_in": "r²SCAN", "starting_structure": "a calculated one from the Alexandria database"}, "values": {"plasma_frequency_eV": 5.74, "rms_fermi_velocity_1e5_m_per_s": 6.73, "resistivity_times_mean_free_path_1e-16_ohm_m2": 11.1, "lowest_plasma_frequency_eV": 5.68, "highest_plasma_frequency_eV": 5.78, "resistivity_times_mean_free_path_along_best_axis_1e-16_ohm_m2": 10.9, "resistivity_times_mean_free_path_along_worst_axis_1e-16_ohm_m2": 11.5}, "ground_state": {"method": "r²SCAN", "program": "dft", "energy_above_hull_meV_per_atom": 33, "magnetic_order": "none"}, "notes_on_the_results": {"notes": ["The plasma frequency is 5.78 eV in the ab plane and 5.68 along c, with a root mean square of 5.74. On their own k-mesh, these sums have 0.69 states per eV and atom at the Fermi level.", "The resistivity times λ is 10.9 × 10⁻¹⁶ Ω m² in the ab plane and 11.5 along c, with a harmonic mean of 11.1."]}, "run_times": {"this_property": ["r²SCAN single point with band energies, 2 runs (6 atoms, 288 k-points): 16 s (bands at 140 k-points) and 19 s (bands at 60 k-points) on 4 vCPUs (AMD EPYC).", "r²SCAN single point with band energies, 7 runs (6 atoms, 288 k-points): from 8 s (bands at 355 k-points) to 16 s (bands at 860 k-points) on 16 vCPUs (AMD EPYC), summing to 94 s.", "BoltzTraP2, band interpolation and Boltzmann transport, 5 runs (6 atoms, 6 bands): from 9 s (60 irreducible k-points) to 41 s (2,223 irreducible k-points) on 4 vCPUs (AMD EPYC), summing to 94 s.", "Together these used 34 vCPU-minutes."]}}